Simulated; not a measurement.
{"formula": "ScMg2", "space_group": "Cmcm", "property": "electric field gradients and quadrupole couplings", "method": {"name": "r²SCAN", "program": "dft", "known_error": "In our tests on 74 crystals, none a known magnet or with a U, 83 quadrupole couplings lay typically 10% from the measured ones, but small ones can be far off, and in four salts with nearly degenerate d orbitals Fe's Mössbauer splittings were mostly 1.6 to 3 times too large."}, "notes": ["The gradients are for atoms at rest. Vzz is the tensor's principal value of largest size. A coupling is the size of eQVzz/h, for the isotope's tabulated quadrupole moment Q (Stone, IAEA, INDC(NDS)-0833, 2021). A site's number counts its element's sites in the structure's order.", "The gradients are those of the magnetic state, whose order, uneven filling of the orbitals or slight distortion can give a site a gradient or an asymmetry that the structure's symmetry forbids. Where it makes a site's atoms differ, the largest is given. An NQR line leaves out the hyperfine field of that order, which would split it."], "caution": "Some of these results are doubtful; see the notes after them.", "structure": {"cell": {"a": 3.283, "b": 16.404, "c": 5.173}, "sites": [["Sc", "4c", 0, 0.0583, 0.25], ["Mg", "4c", 0, 0.3909, 0.25], ["Mg", "4c", 0, 0.7263, 0.25]], "relaxed_in": "r²SCAN", "starting_structure": "a calculated one from the Materials Project"}, "values": {"sites": {"Sc": {"Vzz_1e21_V_per_m2": -0.8, "asymmetry": 0.49, "Vzz_axis": "along a (towards a neighbouring Sc)", "isotope": "45Sc", "quadrupole_coupling_size_MHz": 4.24, "highest_NQR_line_MHz": 0.885}, "Mg1": {"Vzz_1e21_V_per_m2": -0.28, "asymmetry": 0.7, "isotope": "25Mg", "quadrupole_coupling_size_MHz": 1.36, "highest_NQR_line_MHz": 0.377}, "Mg2": {"Vzz_1e21_V_per_m2": -0.4, "asymmetry": 0.2, "isotope": "25Mg", "quadrupole_coupling_size_MHz": 1.92, "highest_NQR_line_MHz": 0.572}}}, "ground_state": {"method": "r²SCAN", "program": "dft", "energy_above_hull_meV_per_atom": 15, "magnetic_order": "ferromagnetic", "kind_of_order_is_decided_in_this_method": false}, "notes_on_the_results": {"notes": ["At Mg1 and Mg2, a coarser mesh of k-points may change the gradient by up to a quarter, or by 0.04 × 10²¹ V/m² where it is small.", "The remaining notes are on the crystal's structure and ground state.", "Another structure of this formula, one built by analogy in space group I4/mmm, lies 8 meV per atom below the crystal.", "The magnetic order is undecided, since the lowest states are too close to rank with confidence. DFT often gives a metal weak moments that the real one lacks, so this one's may not be real."]}, "run_times": {"this_property": ["r²SCAN single point with electric field gradients, 2 runs (6 atoms, spin-polarised): 45 s (1,280 k-points) and 2.1 min (2,880 k-points) on 16 vCPUs (Intel Xeon)."]}}